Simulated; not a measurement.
{"formula": "CuAuZn3", "space_group": "Cmcm", "property": "optical response and colour of a metal", "method": {"name": "r²SCAN", "program": "dft", "known_error": "In our tests on 21 metals, its reflectance near 633 nm missed the measured one by 4 percentage points in the median, but by 19 to 28 in copper, TiN and AuAl₂, and in an earlier test by 38 in VN."}, "notes": ["The spectrum is that of independent particles, without local fields or spin–orbit coupling. The free electrons' damping isn't calculated, but taken as 0.1 eV. The transitions between bands are smeared by 0.1 eV, and their lifetimes, which would smooth peaks and dips, are left out.", "A reflectance is a flat surface's at normal incidence, and the colour is that of its mirror reflection in daylight. They and ε are means over polarisations. The film is free-standing and has that mean ε, and the sunlight is AM1.5G. The sphere is far smaller than the wavelength, and a value for a range is a mean over photon energy.", "r²SCAN puts the filled d bands of Cu and Au too high, so any transitions from them begin too low, in a true metal by some tenths of an eV.", "The lowest plasmon is taken as the first energy at which ε₁ rises through zero with an ε₂ under 2, or under 5 if that zero is sharp. The strongest peak of energy loss can lie far higher. Over 8 eV ε₁ often grazes zero, so the plasmon can be many eV wide, and another zero could have counted. Its energy hasn't been tested against measurement."], "structure": {"cell": {"a": 3.877, "b": 18.671, "c": 3.894}, "sites": [["Cu", "4c", 0, 0.1478, 0.25], ["Au", "4c", 0, 0.3485, 0.25], ["Zn", "4c", 0, 0.5508, 0.25], ["Zn", "4c", 0, 0.75, 0.25], ["Zn", "4c", 0, 0.9509, 0.25]], "relaxed_in": "r²SCAN", "starting_structure": "a calculated one from the Alexandria database"}, "values": {"unscreened_plasma_energy_of_free_electrons_eV": 8.21, "least_unscreened_plasma_energy_over_polarisations_eV": 8.05, "polarisation_of_plasmon_and_onset": "none, as they are those of the mean ε", "lowest_plasmon_eV": 11.59, "interband_onset_eV": null, "reflectance_percent": {"450 nm": 68, "550 nm": 74, "633 nm": 76, "650 nm": 76}, "permittivity_at_633_nm": {"ε1": -18, "ε2": 17}, "interband_ε2": {"0.5 eV": 114, "0.75 eV": 49, "1 eV": 19, "1.25 eV": 13, "1.5 eV": 16, "2 eV": 15, "3 eV": 9.3, "5 eV": 4.4}, "plasmonic_quality_−ε1/ε2_at_633_nm": 1.1, "colour_CIELAB": {"L*": 89, "a*": 0, "b*": 5, "C*": 5}, "sunlight_absorbed_by_an_opaque_piece_percent": 20, "daylight_through_a_10_nm_film_percent": 24, "width_of_hyperbolic_range_eV": 0.0, "absorption_of_a_small_sphere_in_water_um2_per_um3": {"400 to 700 nm": 15, "700 to 1350 nm": 2.2}, "mean_interband_ε2_from_800_to_2500_nm": 34}, "ground_state": {"method": "r²SCAN", "program": "dft", "energy_above_hull_meV_per_atom": 39, "magnetic_order": "none"}, "notes_on_the_results": {"notes": ["The free electrons' plasma energy is 8.21 eV (8.2 along a, 8.0 along b and 8.4 along c). With the transitions between bands, the lowest plasmon lies at 11.59 eV, where the mean ε₁ rises through zero and ε₂, with the free electrons' part, is 1.7.", "Up to 8 eV, the mean ε₂ of the transitions between bands has a local peak of 17 at 1.7 eV. It is already over 1 at 0.3 eV, the lowest energy that is looked at, so no onset is given. A clear window, in which it stays under 1 just above the plasmon, is looked for only where the plasmon lies under 5 eV.", "The absorption of a small sphere of it in water has no strong, clear peak between 0.5 and 5 eV, but rises to 125 μm² per μm³ by 5 eV. The sphere's plasmon needs ε₁ near −3.5 and a small ε₂."]}, "run_times": {"this_property": ["r²SCAN single point with independent-particle optics (10 atoms, 432 k-points, 120 bands, k·p interpolation between the k-points): 2.3 min on 4 vCPUs (AMD EPYC)."]}}